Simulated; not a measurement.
{"formula": "TlBi2O4Cl", "space_group": "P4/mmm", "property": "electric field gradients and quadrupole couplings", "method": {"name": "r²SCAN", "program": "dft", "known_error": "In our tests on 74 crystals, 83 quadrupole couplings of various elements lay typically 10% from the measured ones, and within 25% four times in five, though small ones can be far off."}, "notes": ["The gradients are for atoms at rest. Vzz is the tensor's principal value of largest size. A coupling is the size of eQVzz/h, for the isotope's tabulated quadrupole moment Q (Stone, IAEA, INDC(NDS)-0833, 2021, and for Bi arXiv:2503.19488). The gradients are calculated with harder PAW data than usual, which can change the gradients at elements other than Bi by about a tenth.", "Spin–orbit coupling is left out, which can move the gradients at and beside Tl and Bi. In our tests it moved some heavy elements' by next to nothing, and Bi's in Bi₂Se₃ by over half.", "The remaining notes are on the crystal's structure and ground state.", "The gap in r²SCAN is typically 20 to 30% too narrow, by our tests.", "With spin–orbit coupling a gap in r²SCAN is usually too narrow, so it needn't be nearer the real one than the gap without."], "structure": {"cell": {"a": 3.861, "c": 9.026}, "sites": [["Tl", "1a", 0, 0, 0], ["Bi", "2h", 0.5, 0.5, 0.2772], ["Cl", "1b", 0, 0, 0.5], ["O", "4i", 0, 0.5, 0.1548]], "relaxed_in": "r²SCAN", "starting_structure": "a calculated one, made by putting other elements into a structure from the Materials Project or the Crystallography Open Database and relaxing it with the learned potential PET-OMat"}, "values": {"sites": {"Tl": {"Vzz_1e21_V_per_m2": -4.42, "asymmetry": 0.0}, "Bi": {"Vzz_1e21_V_per_m2": -25.3, "asymmetry": 0.0, "Vzz_axis": "along c", "isotope": "209Bi", "quadrupole_coupling_size_MHz": 258, "highest_NQR_line_MHz": 43.0}, "Cl": {"Vzz_1e21_V_per_m2": 0.6, "asymmetry": 0.0, "isotope": "35Cl", "quadrupole_coupling_size_MHz": 1.19, "highest_NQR_line_MHz": 0.596}, "O": {"Vzz_1e21_V_per_m2": -3.44, "asymmetry": 0.77, "isotope": "17O", "quadrupole_coupling_size_MHz": 2.13, "highest_NQR_line_MHz": 0.585}}}, "ground_state": {"method": "r²SCAN", "program": "dft", "energy_above_hull_meV_per_atom": 0, "magnetic_order": "none"}, "notes_on_the_results": {"notes": ["By Löwdin's projections, Bi's p orbital along the axis of Vzz holds 0.67 electrons, and the two across it 0.54 each on average. These counts move charge from anions to cations, so they compare only between sites with like neighbours, and to about 0.03 electron. In our tests an imbalance of under 0.2 electron followed the gradient poorly."]}, "run_times": {"this_property": ["r²SCAN single point with electric field gradients (8 atoms, 294 k-points, 800 eV cutoff): 16 s on 4 vCPUs (Intel Xeon).", "r²SCAN single point (8 atoms, 294 k-points): 10 s on 4 vCPUs (Intel Xeon).", "Together these used 1.7 vCPU-minutes."]}}